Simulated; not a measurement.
{"formula": "GdIrGe", "space_group": "Pnma", "property": "relaxed structure and formation energy", "method": {"name": "r²SCAN", "program": "dft", "known_error": "On alloys and other crystals with few anions or none in our tests, it missed measured formation enthalpies by 0.05 eV per atom and volumes by 1.5% on average. Its competing phases and elements may have used one too. Put on one zero, their energies agreed within 0.13 meV per atom in nine of ten, but about one magnetic run in fifty ended in another state."}, "notes": ["A learned potential took the relaxation's first steps, and DFT finished it. No distortion of lower symmetry was looked for, except any that an order of spins or orbitals brings, so the crystal may be unstable against one.", "The values with spin–orbit coupling rest on a further run, with no atom moved and the spins started along c. All the others leave it out.", "The hull is built from a list of measured and predicted phases of these elements, in the same method. Most of those were relaxed by a learned potential and then loosely by DFT, which in a few left the potential's cell as it was.", "In our tests the cohesive energies of 22 transition metals missed by 0.4 eV per atom on average, and a compound carries its elements' errors in proportion.", "The states at the Fermi level are averaged over about 0.1 eV.", "The formation energy is relative to ferromagnetic hcp Gd, fcc Ir and diamond Ge.", "r²SCAN can choose the wrong magnetic order in a metal."], "values": {"formation_energy_eV_per_atom": -0.941, "energy_above_hull_meV_per_atom": 0, "cohesive_energy_eV_per_atom": 5.95, "band_gap_eV": 0.0, "states_at_fermi_level_per_eV_per_atom": 0.39, "unenhanced_sommerfeld_coefficient_mJ_per_K2_per_mol_of_atoms": 0.92, "density_g_per_cm3": 12.27, "volume_Å3_per_atom": 19.04, "magnetic_order": "antiferromagnetic", "kind_of_order_is_decided_in_this_method": true, "net_moment_μB_per_formula_unit": 0.0, "formation_energy_with_spin_orbit_eV_per_atom": -0.938, "band_gap_with_spin_orbit_eV": 0.0, "states_at_fermi_level_with_spin_orbit_per_eV_per_atom": 0.39, "dimensions_of_bonding": 3, "is_polar": false, "nearest_neighbours_Å": {"Ir–Ge": 2.54, "Gd–Ge": 3.01}, "neighbours": {"Gd": "6 Ge (2 at 3.01, 3 at 3.06 and 1 at 3.44 Å), 6 Ir at 3.03 to 3.36 Å and 4 Gd (2 at 3.60 and 2 at 3.61 Å)", "Ir": "4 Ge (1 at 2.54, 2 at 2.56 and 1 at 2.63 Å), 6 Gd at 3.03 to 3.36 Å and 2 Ir at 3.27 Å", "Ge": "4 Ir (1 at 2.54, 2 at 2.56 and 1 at 2.63 Å) and 6 Gd (2 at 3.01, 3 at 3.06 and 1 at 3.44 Å)"}, "shortest_distances_of_other_pairs_Å": {"Ge–Ge": 3.92}, "lowest_mixture_of_other_formulas": [{"formula": "Gd3Ir2Ge3", "space_group": "Cmcm", "share_of_atoms": 0.635, "formation_energy_eV_per_atom": -0.944, "structure_is_by_analogy": true}, {"formula": "Gd4Ir7Ge6", "space_group": "Im-3m", "share_of_atoms": 0.27, "formation_energy_eV_per_atom": -0.889, "structure_is_by_analogy": true}, {"formula": "GdIr2", "space_group": "Fd-3m", "share_of_atoms": 0.095, "formation_energy_eV_per_atom": -0.828}], "energy_above_that_mixture_meV_per_atom": -22}, "structure": {"cell": {"a": 6.979, "b": 4.344, "c": 7.538}, "sites": [["Gd", "4c", 0.0015, 0.25, 0.1912], ["Ir", "4c", 0.3413, 0.25, 0.9314], ["Ge", "4c", 0.2032, 0.25, 0.607]], "relaxed_in": "r²SCAN", "before_relaxation": {"source": "a calculated one from the Materials Project", "space_group": "Pnma", "cell": {"a": 6.976, "b": 4.337, "c": 7.56}, "sites": [["Gd", "4c", 0.0007, 0.25, 0.1908], ["Ir", "4c", 0.3411, 0.25, 0.9316], ["Ge", "4c", 0.2033, 0.25, 0.6074]]}}, "notes_on_the_results": {"notes": ["Learned potentials relaxed some other structures of this formula and put them higher, and DFT didn't calculate them. The nearest is in space group I4_1md, and is estimated to lie about 65 meV per atom higher.", "The relaxed crystal is itself among the listed phases, one from the Materials Project, and the Materials Project or the COD lists a sample in its space group."]}, "run_times": {"relaxation_and_ground_state": ["r²SCAN single point (12 atoms, 54 k-points, spin-polarised): 19 s on 4 vCPUs (AMD EPYC).", "r²SCAN single point, 15 runs (spin-polarised): from 11 s (12 atoms, 192 k-points, light settings) to 57 s (24 atoms, 192 k-points) on 16 vCPUs (AMD EPYC), summing to 8.1 min.", "r²SCAN relaxation, 2 runs (spin-polarised): 27 s (12 atoms, 168 k-points, 5 steps) and 73 s (24 atoms, 192 k-points, 4 steps) on 16 vCPUs (AMD EPYC).", "r²SCAN single point with band energies (24 atoms, 192 k-points, bands at 178 k-points, spin-polarised): 2.6 min on 16 vCPUs (AMD EPYC).", "r²SCAN single point with density of states (24 atoms, 54 k-points, 432-point k-mesh for the density of states, spin-polarised): 70 s on 16 vCPUs (AMD EPYC).", "r²SCAN+SOC single point with density of states (24 atoms, 54 k-points, 432-point k-mesh for the density of states): 35 min on 16 vCPUs (AMD EPYC).", "Together these used 13 vCPU-hours."]}}